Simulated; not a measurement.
{"formula": "LiAgPuS3", "space_group": "P2_1/m", "property": "refractive index and optical absorption", "method": {"name": "r²SCAN by independent particles, moved to HSE06's gap, without excitons, local fields, phonons or spin–orbit coupling", "program": "dft", "known_error": "We have no test on magnets, and in our tests on 54 other crystals with direct gaps over 1.2 eV, it missed the refractive index measured below the gap by 3% on average."}, "notes": ["Spin–orbit coupling, which is left out, splits a partly filled f shell, and may change the gap and this spectrum markedly.", "The onsets share the error of HSE06's gap. We have no test on such magnets, and in our tests on four magnetic dioxides of actinides HSE06 missed the measured gap by 0.3 eV on average.", "The remaining notes are on the crystal's structure and ground state.", "A partly filled 5f shell has several states in r²SCAN, and a calculation can end in one that is up to 0.1 eV per atom above the lowest, with another gap and another ranking of the magnetic orders.", "r²SCAN puts the filled 5f levels of plutonium too high and the empty ones too low, so the real gap may be much wider than r²SCAN's.", "The ground state's two gaps alone don't show whether spin–orbit coupling has inverted the bands.", "r²SCAN can choose the wrong magnetic order, or give one to a crystal that really has none."], "caution": "Some of these results are doubtful; see the notes after them.", "values": {"refractive_index_at_long_wavelengths": 2.96, "electronic_permittivity": 8.75, "refractive_index_at_589_nm": 2.73, "refractive_index_at_589_nm_by_polarisation": {"at 16° from a": 2.53, "along b": 2.62, "at 11° from c": 3.07}, "birefringence_at_long_wavelengths": 0.423, "birefringence_at_589_nm": 0.542, "abbe_number": null, "onset_of_direct_absorption_at_1_per_μm_eV": 1.29, "onset_above_band_gap_eV": 0.28, "onset_of_direct_absorption_at_10_per_μm_eV": 1.36, "direct_absorption_at_589_nm_per_μm": 21, "efficiency_of_an_ideal_solar_cell_0.5_μm_thick_by_direct_absorption_percent": 23.7}, "structure": {"cell": {"a": 6.352, "b": 4.067, "c": 9.869, "beta": 94.99}, "sites": [["Li", "2e", 0.2544, 0.25, 0.4926], ["Ag", "2e", 0.5346, 0.25, 0.2239], ["Pu", "2e", 0.923, 0.25, 0.8199], ["S", "2e", 0.238, 0.25, 0.0323], ["S", "2e", 0.6013, 0.25, 0.6405], ["S", "2e", 0.9156, 0.25, 0.3203]], "relaxed_in": "r²SCAN", "starting_structure": "a calculated one from the Alexandria database"}, "ground_state": {"method": "r²SCAN", "program": "dft", "energy_above_hull_meV_per_atom": 21, "magnetic_order": "antiferromagnetic", "kind_of_order_is_decided_in_this_method": false}, "notes_on_the_results": {"notes": ["Every transition is moved up by 0.76 eV, which makes the least direct gap 1.25 eV, as in HSE06. The band gap in HSE06 is 1.01 eV, and without phonons nothing is absorbed between the two.", "The transition across r²SCAN's least direct gap is forbidden or nearly so: its Kane energy 2|p|²/m is under 0.01 eV. The first transition at that point whose mean Kane energy is 1 eV or more lies 2.11 eV higher.", "The polarisations' onsets lie close together: their spread, from where one reaches 1 per μm to where all do, is 0.03 eV.", "Up to 8 eV, the mean ε₂, smoothed by 0.1 eV, has peaks of 5.6 at 1.5 eV, 6.4 at 1.9 eV, 4.9 at 4.7 eV and 6.5 at 5.8 eV.", "Light of 589 nm lies above the direct gap, so the index there is the real part of a complex one, which we haven't tested and which can change fast with the wavelength. The mean index doesn't rise from 656 nm to 486, where it is 3.12 and 2.16, so it has no Abbe number.", "Sunlight (AM1.5G) offers 47.9 mA/cm² above the band gap of 1.01 eV, of which a film 500 nm thick on a mirror, with no reflection at its front, absorbs 36.4 by direct transitions. With only the radiative loss of a perfect absorber with that gap, a film's efficiency would be 23.7%. That is as uncertain as the absorption near the edge.", "The shift exceeds the gap that it corrects, so the strength of the absorption near the edge is uncertain. Where that absorption is strong, the index is uncertain too, even at long wavelengths. In a magnet one shift for all transitions is crude, and those within an ion's own shell, which colour many such crystals, are missing. With Pu, spin–orbit coupling could lower the edge by anything from almost nothing to about 1.2 eV, and no value from this spectrum is corrected for that. If p, d or f levels of Pu form a band edge, spin–orbit coupling mixes them, which can brighten a weak or forbidden transition, though not one that parity forbids. r²SCAN misplaces the f levels of Pu, so the transitions from or to them are unreliable.", "The remaining notes are on the crystal's structure and ground state.", "The ground state's moments on plutonium are the spins alone, without the orbital moments that spin–orbit coupling brings. The real moments on plutonium, and their order, may be quite different, or they may vanish.", "The magnetic order is undecided, since the lowest states are too close to rank with confidence."]}, "run_times": {"this_property": ["HSE06 single point with band energies, 2 runs (24 atoms, 18 k-points, spin-polarised): 19 min (bands at 1 k-point) and 29 min (bands at 6 k-points) on 16 vCPUs (Intel Xeon).", "HSE06 single point with band energies (24 atoms, 18 k-points, bands at 6 k-points, spin-polarised): 13 min on 32 vCPUs (AMD EPYC).", "PBEsol+U single point, 2 runs (24 atoms, 8 k-points, spin-polarised): 38 s to 5.1 min each on 4 vCPUs (Intel Xeon).", "PBEsol+U search for the lowest filling of the orbitals (24 atoms, 8 k-points, spin-polarised, light settings): 3.8 min on 4 vCPUs (Intel Xeon).", "r²SCAN single point with independent-particle optics, 2 runs (24 atoms, 80 k-points, spin-polarised): 1.7 min (1 k-point for the optics, 78 empty bands) and 35 min (144 empty bands, k·p interpolation between the k-points) on 16 vCPUs (Intel Xeon).", "Together these used 30 vCPU-hours."]}}